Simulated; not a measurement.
{"formula": "Hf6CoBi2", "space_group": "P-62m", "property": "electron–phonon coupling and superconductivity", "method": {"name": "Harmonic phonons and their coupling to the electrons by linear response in r²SCAN, without spin–orbit coupling, and then the isotropic Eliashberg equations, with an assumed μ* of 0.13, the conventional value (arXiv:cond-mat/9604124), which we take at the phonons' root mean square energy", "program": "dft", "known_error": "In our tests on 39 superconductors it gave 0.3 to 5.5 times the measured transition temperature, and typically 1.3 times, on 20 its λ was typically 1.5 times the value inferred from experiment, and a few metals that hardly superconduct, or don't, got transitions of up to 12 K."}, "notes": ["The mesh of phonons stands for a supercell 14 Å wide. The electrons' smearing of 0.4 eV, with which the phonons were calculated, can hide a weak charge-density wave. For the sums over the Fermi surface, the phonons and their coupling were interpolated onto a much denser mesh.", "Spin–orbit coupling is left out, which may matter with Bi.", "Our own script gets the gap at 0 K, which is Δ and not 2Δ, from the isotropic transition by Mitrović's fit, the coherence length from that gap, and the penetration depth from λ and the plasma energy, as means over directions for a crystal without defects."], "structure": {"cell": {"a": 7.805, "c": 3.621}, "sites": [["Hf", "3f", 0.3886, 0, 0], ["Hf", "3g", 0.7661, 0, 0.5], ["Co", "1a", 0, 0, 0], ["Bi", "2d", "1/3", "2/3", 0.5]], "relaxed_in": "r²SCAN", "starting_structure": "a calculated one from the Materials Project"}, "values": {"electron_phonon_coupling_lambda": 0.56, "lambda_by_the_element_that_moves": {"Hf": 0.38, "Co": 0.1, "Bi": 0.08}, "three_lowest_branches_share_of_lambda_percent": 46, "most_strongly_coupled_share_of_the_zone_that_gives_half_of_lambda_percent": 19, "superconducting_temperature_K": 1.1, "superconducting_temperature_at_other_mu_star_K": {"0.10": 1.8, "0.16": 0.67}, "superconducting_temperature_anisotropic_K": 1.2, "superconducting_temperature_by_mcmillans_formula_K": 1.3, "superconducting_temperature_by_allen_and_dynes_formula_K": 1.3, "superconducting_gap_meV": 0.17, "gap_spread_percent": 62, "london_penetration_depth_nm": 75, "coherence_length_nm": 310, "sommerfeld_coefficient_with_phonon_enhancement_mJ_per_K2_per_mol_of_formula_units": 18, "states_of_both_spins_at_fermi_level_per_eV_per_atom": 0.54, "plasma_energy_eV": 3.3, "root_mean_square_fermi_speed_1e6_m_per_s": 0.4, "coupling_weighted_logarithmic_mean_phonon_energy_meV": 9.2, "coupling_weighted_root_mean_square_phonon_energy_meV": 12, "lambda_times_mean_square_phonon_energy_meV2": 88, "phonon_energy_below_which_half_of_lambda_lies_meV": 8.1, "highest_phonon_energy_meV": 27}, "ground_state": {"method": "r²SCAN", "program": "dft", "energy_above_hull_meV_per_atom": 0, "magnetic_order": "none"}, "notes_on_the_results": {"notes": ["The anisotropic transition temperature is from equations that let the gap vary over the Fermi surface, and follow the density of states away from the Fermi level. At a quarter of that temperature, the middle 90% of the states at the Fermi level have gaps of 0.11 to 0.22 meV, a spread of 62% of their mean.", "With an eighth of the points on the mesh for the Fermi surface, λ comes out within 1%, and the transition within 0.1 K. The full mesh's density of states is within 3% of the converged one. The phonons' own mesh wasn't refined."]}, "run_times": {"this_property": ["r²SCAN single point, 2 runs (9 atoms): 10 s (63 k-points) and 36 s (686 k-points) on 4 vCPUs (AMD EPYC).", "r²SCAN relaxation (9 atoms, 250 k-points, 5 steps): 45 s on 4 vCPUs (AMD EPYC).", "r²SCAN DFPT electron–phonon coupling with its ground state, Boltzmann resistivity and Eliashberg equations (9 atoms, 128 k-points, 16-point q-mesh, 3,456-point fine k- and q-mesh): 12 min on 60 vCPUs (Intel Xeon).", "Together these used 12 vCPU-hours."]}}